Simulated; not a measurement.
{"formula": "CsLiNp2S4", "space_group": "Cmcm", "property": "a calculation that gave no result", "of": {"calculation": "relaxation and ground state"}, "method": {"name": "r²SCAN+rVV10", "program": "dft"}, "structure": {"left_out_as_possibly_compressed": true, "relaxed_in": null, "starting_structure": "a calculated one from the Alexandria database"}, "notes_on_the_results": {"notes": ["The electrons settled in another state when the bands were calculated."]}, "run_times": {"relaxation_and_ground_state": ["The learned potential PET-OMat, first guess at the structure, which DFT may not use (16 atoms): 10 s on 4 vCPUs (AMD EPYC).", "r²SCAN+rVV10 single point (16 atoms, 24 k-points, spin-polarised): 10 min on 4 vCPUs (Intel Xeon).", "r²SCAN+rVV10 single point, 15 runs (spin-polarised): from 27 s (16 atoms, 48 k-points, light settings) to 34 min (16 atoms, 240 k-points) on 16 vCPUs, summing to 75 min.", "r²SCAN+rVV10 relaxation, 3 runs (16 atoms, spin-polarised): from 5.8 min (48 k-points, 6 steps) to 16 min (48 k-points, 5 steps) on 16 vCPUs, summing to 29 min.", "r²SCAN+rVV10 relaxation (16 atoms, 240 k-points, spin-polarised, 5 steps): 29 min on 32 vCPUs (Intel Xeon).", "r²SCAN+rVV10 relaxation, with its SCF unconverged, 2 runs (16 atoms, spin-polarised): 4.0 min (48 k-points) and 14 min (240 k-points) on 16 vCPUs (Intel Xeon).", "r²SCAN+rVV10 single point with band energies, 4 runs (16 atoms, 240 k-points, bands at 111 k-points, spin-polarised): 5.3 to 23 min each on 16 vCPUs, summing to 72 min.", "r²SCAN+rVV10 single point with band energies (16 atoms, 240 k-points, bands at 111 k-points, spin-polarised): 17 min on 32 vCPUs (Intel Xeon).", "Together these used 77 vCPU-hours."]}}